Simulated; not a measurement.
{"formula": "La2IrAgGe4", "space_group": "Amm2", "property": "electric field gradients and quadrupole couplings", "method": {"name": "r²SCAN", "program": "dft", "known_error": "These runs use's own PAW data, which differ from the ground state's."}, "notes": ["The gradients are for atoms at rest. Vzz is the tensor's principal value of largest size. A coupling is the size of eQVzz/h, for the isotope's tabulated quadrupole moment Q (Stone, IAEA, INDC(NDS)-0833, 2021). A site's number counts its element's sites in the structure's order.", "Spin–orbit coupling is left out, which can move the gradients at and beside Ir. In our tests it moved some heavy elements' by next to nothing, and Bi's in Bi₂Se₃ by over half."], "structure": {"cell": {"a": 4.433, "b": 4.453, "c": 17.509}, "sites": [["La", "2a", 0, 0, 0], ["La", "2b", 0.5, 0, 0.2188], ["Ir", "2a", 0, 0, 0.7934], ["Ag", "2b", 0.5, 0, 0.441], ["Ge", "2a", 0, 0, 0.3581], ["Ge", "2a", 0, 0, 0.6552], ["Ge", "2b", 0.5, 0, 0.5833], ["Ge", "2b", 0.5, 0, 0.8582]], "relaxed_in": "r²SCAN", "starting_structure": "a calculated one from the Open Quantum Materials Database"}, "values": {"sites": {"La1": {"Vzz_1e21_V_per_m2": -0.61, "asymmetry": 0.15, "isotope": "139La", "quadrupole_coupling_size_MHz": 3.04, "highest_NQR_line_MHz": 0.65}, "La2": {"Vzz_1e21_V_per_m2": 5.39, "asymmetry": 0.13, "isotope": "139La", "quadrupole_coupling_size_MHz": 26.9, "highest_NQR_line_MHz": 5.74}, "Ir": {"Vzz_1e21_V_per_m2": 2.56, "asymmetry": 0.68, "Vzz_axis": "along b", "isotope": "191Ir", "quadrupole_coupling_size_MHz": 50.6, "highest_NQR_line_MHz": 27.2}, "Ag": {"Vzz_1e21_V_per_m2": -2.62, "asymmetry": 0.22}, "Ge1": {"Vzz_1e21_V_per_m2": 13.9, "asymmetry": 0.41, "isotope": "73Ge", "quadrupole_coupling_size_MHz": 66.1, "highest_NQR_line_MHz": 10.9}, "Ge2": {"Vzz_1e21_V_per_m2": 8.78, "asymmetry": 0.66, "isotope": "73Ge", "quadrupole_coupling_size_MHz": 41.6, "highest_NQR_line_MHz": 6.69}, "Ge3": {"Vzz_1e21_V_per_m2": 11.3, "asymmetry": 0.06, "isotope": "73Ge", "quadrupole_coupling_size_MHz": 53.6, "highest_NQR_line_MHz": 8.92}, "Ge4": {"Vzz_1e21_V_per_m2": 16.4, "asymmetry": 0.32, "isotope": "73Ge", "quadrupole_coupling_size_MHz": 77.5, "highest_NQR_line_MHz": 12.8}}}, "ground_state": {"method": "r²SCAN", "program": "dft", "energy_above_hull_meV_per_atom": 39, "magnetic_order": "none"}, "notes_on_the_results": {"notes": ["By Löwdin's projections in the DFT code, Ir's d orbitals hold 8.08 electrons, and dxy + dx²−y² − (dxz + dyz)/2 − dz² is +0.06, with z along the axis of Vzz. These counts move charge from anions to cations, so they compare only between sites with like neighbours, and to about 0.03 electron. A positive imbalance makes Vzz more positive, but uneven p orbitals, which aren't counted, often outweigh it.", "The gradient at Ir is less sure than the known error says.", "At La1, La2, Ag, Ge1, Ge2, Ge3 and Ge4, a coarser mesh of k-points may change the gradient by up to a quarter, or by 0.04 × 10²¹ V/m² where it is small."]}, "run_times": {"this_property": ["r²SCAN single point with electric field gradients (8 atoms, 2,400 k-points): 5.2 min on 4 vCPUs (Intel Xeon).", "r²SCAN single point with electric field gradients on a coarser k-mesh as a check (8 atoms, 1,050 k-points): 2.9 min on 4 vCPUs (Intel Xeon).", "r²SCAN single point (8 atoms, 512 k-points): 45 s on 4 vCPUs (AMD EPYC).", "Together these used 36 vCPU-minutes."]}}